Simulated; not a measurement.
{"material": "amorphous SiO₂/largely crystalline HfO₂ with an oxide layer of 75% Dy and 25% Lu", "family": "dipole layers between amorphous silica and largely crystalline hafnia", "design": {"dopant": "Dy", "codopant": "Lu", "share": 25}, "added_cations_1e14_per_cm2": {"Dy": 5.44, "Lu": 1.81}, "method": "Learned potentials made this structure. NEP89 quenched the two films, and PET-MAD relaxed them, and then, with every mass set to 25 u, melted the middle of the stack at 5000 K, held it at 3200 K for 4.5 ps, cooled it to 1400 K in 9 ps and then to 100 K, and relaxed it. r²SCAN in our DFT code at 500 eV (PAW, Γ point, dipole correction) then relaxed it for up to 12 steps, towards 0.12 eV/Å. Atoms tagged 0 stayed where the potentials put them, and those tagged 2 moved as one body. The undoped stacks' and crystalline oxides' values were calculated beforehand in our DFT code, with the same PAW files. A threshold shift is the vacuum step of a blank, which is the same stack with a layer of HfO₂, less this stack's. The learned potential is poor for open 4f shells, so it melted Y in place of Dy, and only the DFT relaxation tells the two apart. There Dy is trivalent, with its 4f electrons held in the core, so their levels are left out of the gap.", "check_against_measurements": "This method missed its check: for six elements, differences between mean shifts were 0.32 V off, where 0.25 was allowed and predicting no change gives 0.44. That supports a large change's direction, and not its size. The other quantities are unchecked. Measured with Dy alone, in other stacks: about −0.25 V from a 1 nm cap, of which an unknown share reached the interface (Van Elshocht et al., Journal of Vacuum Science and Technology B 27, 209, 2009). No measured shift was compared for Lu.", "limits": "There is no silicon channel, gate metal or fixed charge, and the layer was put at the interface by hand. The potentials have no explicit long-range electrostatics. PET-MAD's energies favour large dipoles more than r²SCAN's do, so it probably exaggerates differences between layers. The slab's free faces can set its gap. The melt's height is fixed by an assumed volume for each oxide, which the added thickness mostly repeats.", "note": "This is one small glass. Its step scatters from glass to glass by 0.6 to 1.2 V, depending on the layer, so only the mean of many is a prediction. A state's shares are as our DFT code divides it among the atoms, and another division would give other shares.", "caution": "Some of these results are doubtful; see the notes after them.", "zero_of_the_shifts": "The blank only adds HfO₂ to HfO₂, which should shift nothing, yet its vacuum step lies 0.26 ± 0.05 V from that of the stack with no layer, for an unknown cause. So the zero of these shifts is unsure by about that much, and those from the blank were mostly more negative than the measured ones.", "threshold_shift_of_all_cells_V": {"mean": -0.38, "standard_error": 0.07, "cells": 128, "mean_from_the_stack_with_no_layer": -0.116}, "r2SCAN": {"vacuum_step_hafnia_less_silica_eV": -0.642, "slab_gap_eV": 4.514, "highest_filled_state_shares": {"O": 0.95, "Si": 0.0, "Hf": 0.04, "Dy": 0.0, "Lu": 0.0}, "lowest_empty_state_shares": {"O": 0.51, "Si": 0.02, "Hf": 0.4, "Dy": 0.03, "Lu": 0.04}, "threshold_shift_V": -1.264, "largest_force_left_eV_per_angstrom": 0.409, "dopants": {"Dy": {"effective_coordination_number": 5.58, "oxygen_bond_angstrom": 2.283, "share_of_its_oxygens_on_Si": 0.52, "share_of_its_oxygens_on_Hf": 0.48}, "Lu": {"effective_coordination_number": 5.19, "oxygen_bond_angstrom": 2.211, "share_of_its_oxygens_on_Si": 0.56, "share_of_its_oxygens_on_Hf": 0.44}}, "Si_O_Si_bridges": 41, "oxygens_on_one_Si": 14, "O_O_bonds": 0}, "structure_from_the_learned_potentials": {"cell_angstrom": [10.5, 10.5, 29.0], "elements": "O O O O O Si O Si O O O O Si O Si O Si O Si O O O O Si O Si Si Si O Si O O O Si O Si Si O Si Si O O Si O O Si O Si O O O O O O O Si Si O O O O Si O O O O O O Si O O Si O Hf O O O O Hf Hf O O Hf O O Hf O O Hf O Hf O O O O O Hf O Hf O O O O O O O Hf O O O Hf Hf Hf O O Hf O Hf Hf O O O Hf Hf Hf O O O O O O Hf Hf Hf O O Hf O O O O O O Hf O Dy O Dy O Dy Dy O Lu O Lu O O Dy Dy O O O O O", "tags": "00010111010101100110000000010110111000000010110111001100010111111011110112222121121122112121222212112222122121122112121222111122211211121111121211111111111111111111", "positions_angstrom": [[1.98, 3.914, 7.804], [7.871, 2.614, 7.922], [5.545, 5.747, 6.426], [4.748, 7.679, 9.966], [4.013, 0.08, 5.846], [8.791, 7.21, 14.567], [3.47, 4.982, 10.4], [2.006, 5.559, 10.84], [9.98, 6.447, 5.044], [9.938, 6.149, 14.252], [4.756, 4.007, 8.194], [5.711, 9.116, 12.625], [0.583, 4.335, 8.534], [6.633, 9.442, 10.163], [6.486, 10.165, 11.636], [0.914, 9.46, 8.783], [7.845, 2.907, 6.307], [9.098, 8.517, 13.611], [2.014, 0.004, 9.352], [8.814, 4.104, 5.786], [8.344, 1.584, 5.471], [6.611, 7.559, 8.103], [1.002, 4.284, 5.39], [5.262, 9.753, 6.462], [1.362, 9.98, 6.27], [8.335, 0.04, 5.994], [10.143, 5.045, 5.884], [6.037, 5.787, 15.075], [5.351, 8.254, 5.838], [7.459, 4.623, 11.165], [9.781, 3.528, 15.551], [2.798, 0.661, 8.097], [6.631, 4.357, 15.437], [9.196, 10.074, 13.147], [7.865, 10.487, 12.342], [9.176, 7.733, 5.682], [5.084, 4.227, 6.624], [10.095, 8.07, 6.979], [2.203, 3.553, 6.216], [0.196, 9.522, 7.335], [6.27, 3.27, 6.056], [4.989, 9.603, 8.049], [4.244, 1.83, 11.707], [9.394, 0.018, 7.249], [9.148, 1.667, 10.475], [4.564, 3.918, 9.822], [2.123, 1.965, 5.911], [3.252, 8.021, 10.6], [3.724, 0.469, 14.978], [10.374, 10.348, 12.046], [6.756, 10.362, 6.333], [8.835, 9.25, 5.065], [5.665, 1.041, 11.58], [8.856, 7.713, 16.112], [10.26, 2.956, 8.706], [2.582, 0.539, 6.498], [6.294, 7.138, 6.556], [3.008, 9.564, 10.229], [7.734, 7.048, 5.875], [3.474, 7.724, 12.182], [8.315, 4.14, 9.883], [0.066, 1.296, 11.292], [4.052, 2.941, 12.852], [2.053, 7.063, 10.167], [1.268, 1.117, 10.219], [10.331, 5.324, 7.487], [4.014, 2.435, 10.209], [0.797, 4.87, 10.023], [8.801, 2.746, 9.272], [5.892, 4.187, 10.741], [3.7, 4.014, 5.808], [5.787, 8.597, 9.06], [2.45, 3.091, 17.844], [1.738, 7.484, 22.428], [5.235, 0.801, 23.956], [10.487, 1.114, 22.13], [5.234, 3.608, 23.894], [6.606, 5.498, 18.706], [8.738, 2.234, 22.423], [3.044, 9.767, 16.407], [8.222, 0.664, 16.872], [1.735, 0.801, 23.951], [3.303, 3.81, 19.703], [5.438, 6.626, 16.313], [5.239, 8.861, 23.902], [5.238, 7.485, 22.432], [5.142, 7.743, 20.243], [1.366, 0.22, 16.426], [3.488, 10.15, 23.527], [1.756, 7.777, 20.262], [10.489, 10.152, 23.526], [3.4, 8.163, 18.041], [3.487, 1.115, 22.136], [8.738, 6.048, 23.953], [5.233, 6.047, 23.956], [6.991, 8.893, 21.951], [1.627, 1.209, 18.534], [10.487, 6.367, 22.134], [8.788, 1.346, 18.659], [8.74, 2.548, 20.338], [1.736, 6.048, 23.949], [3.487, 6.368, 22.133], [1.734, 3.608, 23.888], [6.987, 6.369, 22.14], [1.975, 5.846, 16.547], [3.481, 3.638, 21.938], [10.485, 4.897, 23.518], [10.392, 0.061, 18.395], [10.487, 8.888, 21.948], [0.063, 5.252, 18.08], [0.971, 4.038, 16.639], [3.483, 4.898, 23.52], [5.236, 2.233, 22.427], [10.437, 2.614, 18.225], [8.78, 5.058, 19.957], [6.989, 10.151, 23.532], [5.292, 10.332, 19.97], [1.736, 2.233, 22.42], [6.856, 9.167, 19.93], [1.74, 8.859, 23.897], [8.736, 3.609, 23.892], [10.482, 3.639, 21.935], [1.783, 6.543, 18.536], [5.227, 6.856, 18.267], [0.002, 9.083, 19.862], [8.484, 10.335, 19.923], [6.985, 3.642, 21.941], [6.987, 1.119, 22.142], [8.739, 8.86, 23.905], [4.806, 5.85, 13.967], [1.754, 2.453, 20.251], [6.985, 4.898, 23.525], [7.064, 3.874, 19.751], [3.558, 9.346, 19.818], [8.802, 7.81, 20.254], [8.742, 0.802, 23.953], [10.423, 3.985, 19.833], [3.389, 0.27, 18.172], [5.173, 3.104, 20.094], [7.207, 6.708, 14.243], [1.796, 3.908, 14.762], [3.496, 8.891, 21.946], [1.64, 5.069, 20.024], [8.738, 7.487, 22.433], [3.141, 0.717, 12.243], [10.162, 4.22, 13.341], [8.146, 4.002, 12.491], [5.728, 6.925, 12.257], [0.583, 2.339, 12.443], [2.594, 6.129, 14.385], [9.782, 9.776, 16.296], [7.38, 6.225, 11.244], [2.478, 2.088, 13.866], [0.185, 7.929, 18.211], [3.747, 9.538, 13.356], [1.641, 5.45, 12.404], [7.514, 2.883, 18.051], [8.666, 6.662, 18.335], [7.863, 2.667, 15.842], [2.84, 8.353, 14.935], [6.874, 8.151, 18.232], [1.74, 10.307, 20.06], [9.408, 0.45, 14.471], [3.725, 5.556, 18.778]]}, "structure_after_r2SCAN": {"cell_angstrom": [10.5, 10.5, 29.0], "elements": "O O O O O Si O Si O O O O Si O Si O Si O Si O O O O Si O Si Si Si O Si O O O Si O Si Si O Si Si O O Si O O Si O Si O O O O O O O Si Si O O O O Si O O O O O O Si O O Si O Hf O O O O Hf Hf O O Hf O O Hf O O Hf O Hf O O O O O Hf O Hf O O O O O O O Hf O O O Hf Hf Hf O O Hf O Hf Hf O O O Hf Hf Hf O O O O O O Hf Hf Hf O O Hf O O O O O O Hf O Dy O Dy O Dy Dy O Lu O Lu O O Dy Dy O O O O O", "tags": "00010111010101100110000000010110111000000010110111001100010111111011110112222121121122112121222212112222122121122112121222111122211211121111121211111111111111111111", "positions_angstrom": [[1.98, 3.914, 7.804], [7.871, 2.614, 7.922], [5.545, 5.747, 6.426], [4.702, 7.695, 9.92], [4.013, 0.08, 5.846], [8.466, 7.546, 14.409], [3.514, 5.085, 10.388], [2.017, 5.65, 10.774], [9.98, 6.447, 5.044], [9.538, 6.533, 13.825], [4.756, 4.007, 8.194], [5.706, 9.123, 12.571], [0.583, 4.335, 8.534], [6.554, 9.489, 10.113], [6.285, 10.232, 11.548], [0.914, 9.46, 8.783], [7.845, 2.907, 6.307], [8.77, 9.07, 13.775], [1.981, 0.043, 9.343], [8.814, 4.104, 5.786], [8.344, 1.584, 5.471], [6.611, 7.559, 8.103], [1.002, 4.284, 5.39], [5.262, 9.753, 6.462], [1.362, 9.98, 6.27], [8.335, 0.04, 5.994], [10.143, 5.045, 5.884], [5.769, 6.073, 14.922], [5.351, 8.254, 5.838], [7.328, 4.399, 11.314], [9.511, 3.948, 15.205], [2.798, 0.661, 8.097], [6.476, 4.738, 15.342], [8.902, 10.513, 13.022], [7.667, 10.781, 12.053], [9.176, 7.733, 5.682], [5.084, 4.227, 6.624], [10.095, 8.07, 6.979], [2.203, 3.553, 6.216], [0.196, 9.522, 7.335], [6.27, 3.27, 6.056], [4.989, 9.603, 8.049], [3.875, 1.904, 11.732], [9.394, 0.018, 7.249], [9.118, 1.574, 10.362], [4.492, 3.893, 9.815], [2.123, 1.965, 5.911], [3.205, 8.09, 10.542], [3.606, 0.653, 14.863], [10.251, 10.538, 12.111], [6.756, 10.362, 6.333], [8.835, 9.25, 5.065], [5.205, 0.931, 11.638], [8.532, 7.94, 15.968], [10.26, 2.956, 8.706], [2.582, 0.539, 6.498], [6.294, 7.138, 6.556], [3.013, 9.648, 10.227], [7.734, 7.048, 5.875], [3.396, 7.837, 12.119], [8.323, 4.019, 10.083], [0.019, 1.4, 11.239], [3.758, 2.996, 12.879], [2.042, 7.125, 10.043], [1.204, 1.152, 10.165], [10.331, 5.324, 7.487], [3.762, 2.49, 10.205], [0.823, 4.889, 10.004], [8.794, 2.725, 9.266], [5.836, 3.944, 10.734], [3.7, 4.014, 5.808], [5.761, 8.592, 9.033], [2.076, 3.629, 17.6], [1.25, 8.142, 22.099], [4.747, 1.459, 23.626], [9.999, 1.772, 21.8], [4.746, 4.266, 23.564], [6.124, 6.047, 18.418], [8.25, 2.892, 22.094], [2.543, 10.076, 16.085], [7.838, 1.17, 16.464], [1.247, 1.459, 23.622], [2.86, 4.427, 19.431], [4.912, 6.922, 15.998], [4.751, 9.519, 23.573], [4.75, 8.143, 22.103], [4.669, 8.346, 19.911], [0.909, 0.505, 15.52], [3.0, 10.808, 23.198], [1.297, 8.396, 19.932], [10.001, 10.81, 23.196], [2.926, 8.65, 17.729], [2.999, 1.773, 21.806], [8.25, 6.706, 23.624], [4.745, 6.705, 23.626], [6.503, 9.551, 21.621], [1.187, 1.833, 18.371], [9.999, 7.025, 21.804], [8.357, 1.968, 18.203], [8.31, 3.096, 19.988], [1.248, 6.706, 23.62], [2.999, 7.026, 21.804], [1.246, 4.266, 23.559], [6.499, 7.027, 21.811], [1.577, 6.315, 16.278], [2.993, 4.296, 21.609], [9.997, 5.555, 23.189], [10.068, 0.657, 17.946], [9.999, 9.546, 21.618], [-0.398, 5.823, 17.782], [0.576, 4.535, 16.399], [2.995, 5.556, 23.19], [4.748, 2.891, 22.097], [10.041, 3.206, 17.897], [8.279, 5.612, 19.66], [6.501, 10.809, 23.202], [4.781, 10.904, 19.547], [1.248, 2.891, 22.09], [6.375, 9.775, 19.569], [1.252, 9.517, 23.568], [8.248, 4.267, 23.563], [9.994, 4.297, 21.606], [1.303, 7.103, 18.247], [4.773, 7.397, 17.956], [-0.486, 9.717, 19.513], [8.046, 10.905, 19.431], [6.497, 4.3, 21.611], [6.499, 1.777, 21.813], [8.251, 9.518, 23.576], [4.665, 5.901, 13.708], [1.27, 3.083, 19.975], [6.497, 5.556, 23.195], [6.593, 4.373, 19.384], [3.052, 9.896, 19.497], [8.327, 8.432, 19.935], [8.254, 1.46, 23.624], [9.93, 4.583, 19.526], [2.741, 0.725, 17.797], [4.695, 3.649, 19.814], [6.884, 7.075, 14.11], [1.522, 4.191, 14.595], [3.008, 9.549, 21.616], [1.156, 5.664, 19.734], [8.25, 8.145, 22.104], [2.726, 0.839, 12.252], [10.109, 4.563, 13.123], [7.904, 3.751, 12.704], [5.632, 6.975, 12.105], [0.436, 2.564, 12.293], [2.563, 6.392, 14.251], [9.335, 10.181, 15.974], [7.319, 5.996, 11.386], [2.09, 2.168, 13.938], [-0.255, 8.537, 17.896], [3.722, 9.742, 13.226], [1.594, 5.667, 12.316], [7.027, 3.373, 17.731], [8.184, 7.189, 18.086], [7.647, 2.953, 15.006], [2.668, 8.595, 14.674], [6.39, 8.703, 17.889], [1.254, 10.933, 19.853], [8.908, 1.09, 14.182], [3.267, 6.143, 18.533]]}, "notes_on_the_results": {"known_limit": "Where our DFT code holds a lanthanide's 4f shell in the core, it uses pslibrary's PAW files with an added f projector. That projector was set by agreement with VASP, so a repeat in VASP isn't wholly independent. "}, "run_times": ["melt and quench of 2 cells with the learned potential PET-MAD, 64 runs (164 atoms): 1,991 to 6,834 s each on 4 vCPUs (AMD EPYC, Intel Xeon).", "r²SCAN relaxation in our DFT code, 128 runs (164 atoms): 151 to 884 s each on 16 vCPUs (AMD EPYC, Intel Xeon).", "HSE06 single point in our DFT code, 4 runs (164 atoms): 485 to 964 s each on 16 vCPUs (AMD EPYC, Intel Xeon)."]}